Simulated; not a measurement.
{"formula": "Rb3AmV2O8", "space_group": "P-3m1", "property": "effective masses", "method": {"name": "r²SCAN without spin–orbit coupling or phonons, as the bare bands' conductivity masses, averaged over each edge's carriers at 300 K", "program": "The DFT code and BoltzTraP2 26.3.1"}, "notes": ["A carrier's mass is the harmonic mean over directions.", "The distance to the next band is the least at one k-point, among the states within 0.1 eV of the edge.", "A density-of-states mass is that of one band with both spins which would hold as many carriers.", "The moments are held in their order, which a real crystal may have lost at 300 K. Another order, even of nearly the same energy, can halve or double a heavy mass.", "Values are capped at 50 mₑ. A heavier mass is only rough, and the interpolation's noise can make it far too light.", "In reality an actinide's 5f bands are much changed by spin–orbit coupling and by correlation, which are left out, so the figures for any edge that is made of them are only a rough guide.", "Coordinates of k are in the reciprocal axes of the conventional cell.", "The remaining notes are on the crystal's structure and ground state.", "Nearly all the compounds of Am from which the hull is built are copies of like elements' compounds, so a missing competing phase is likelier than usual.", "A partly filled 5f shell has several states in r²SCAN, and a calculation can end in one that is up to 0.1 eV per atom above the lowest, with another gap and another ranking of the magnetic orders. In our tests against measurement, r²SCAN bound trivalent americium too weakly, by about 0.8 eV for each Am atom, and tetravalent by 0.4. So it can make americium divalent where it really isn't.", "The ground state's moments on americium are the spins alone, without the orbital moments that spin–orbit coupling brings. In trivalent americium, the usual kind, the orbital moment cancels the spin, so americium may really have no moment.", "r²SCAN puts the filled 5f levels of americium too high and the empty ones too low, so the real gap may be much wider than r²SCAN's, as it was by 1.5 to 2 eV in our tests of three dioxides.", "The ground state's two gaps alone don't show whether spin–orbit coupling has inverted the bands.", "With spin–orbit coupling a gap in r²SCAN is usually too narrow, unless the bands are inverted, so it needn't be nearer the real one than the gap without.", "r²SCAN can choose the wrong magnetic order, or give one to a crystal that really has none."], "caution": "Some of these results are doubtful; see the notes after them.", "values": {"electron_mass_mₑ": 22, "electron_masses_by_direction_mₑ": {"in the ab plane": 16, "along c": "over 50"}, "electron_density_of_states_mass_mₑ": 8.4, "effective_density_of_conduction_states_at_300_K_per_cm3": 6.1e+20, "conduction_bottom_at": "Γ", "distance_to_the_next_conduction_band_of_its_spin_eV": 1.02, "distance_to_the_conduction_bottom_of_the_other_spin_eV": 1.22, "hole_mass_mₑ": 6.7, "hole_masses_by_direction_mₑ": {"in the ab plane": 4.5, "along c": "over 50"}, "hole_density_of_states_mass_mₑ": 13, "effective_density_of_valence_states_at_300_K_per_cm3": 1.1e+21, "valence_top_at": "M", "distance_to_the_next_valence_band_of_its_spin_eV": 0.0, "distance_to_the_valence_top_of_the_other_spin_eV": 2.2}, "structure": {"cell": {"a": 6.099, "c": 7.861}, "sites": [["Rb", "1a", 0, 0, 0], ["Rb", "2d", "1/3", "2/3", 0.3046], ["Am", "1b", 0, 0, 0.5], ["V", "2d", "1/3", "2/3", 0.7494], ["O", "2d", "1/3", "2/3", 0.959], ["O", "6i", 0.1787, 0.8213, 0.6734]], "relaxed_in": "r²SCAN", "starting_structure": "a guess, made by putting other elements into another crystal's structure, with its cell estimated from like compounds, by learned potentials and a fit to DFT's volumes"}, "ground_state": {"method": "r²SCAN", "program": "dft", "energy_above_hull_meV_per_atom": 0, "magnetic_order": "ferromagnetic", "kind_of_order_is_decided_in_this_method": false}, "notes_on_the_results": {"notes": ["Electrons, whose edge lies at Γ: 16.1 mₑ in the ab plane and 110 along c, with a harmonic mean of 22.4. Their density-of-states mass, that of one band with both spins which would hold as many carriers as all their valleys do, is 8.36 mₑ. At the edge's own wavevector, the next band of its spin lies 1.02 eV higher. Among the states within 0.1 eV of the edge, that vertical distance is no smaller. The other spin's edge lies about 1.22 eV higher.", "Holes, whose edge lies at M: 4.50 mₑ in the ab plane and over 4400 along c, with a harmonic mean of 6.75. Their density-of-states mass, that of one band with both spins which would hold as many carriers as all their valleys do, is 12.7 mₑ. At the edge's own wavevector, the next band of its spin lies 0.13 eV lower. Among the states within 0.1 eV of the edge, that vertical distance falls to zero. The other spin's edge lies about 2.20 eV lower.", "HSE06 puts the conduction bottom near k = (0.17, 0.17, 0), so the electrons' masses may differ from these.", "HSE06 puts the valence top at L, so the holes' masses may differ from these.", "The gap of these bands, 0.62 eV, is well under HSE06's, 3.17, so their edges may be other states than the real ones, or have other shapes.", "The remaining notes are on the crystal's structure and ground state.", "The magnetic order is undecided, since the lowest states are too close to rank with confidence."], "on_the_method": {"known_error": "We have no test on magnets or on bands as narrow as its electrons' and holes', whose masses depend strongly on the functional, and whose real carriers often hop as small polarons."}}, "run_times": {"this_property": ["r²SCAN single point with band energies, 6 runs (14 atoms, 288 k-points, spin-polarised): from 13 s (bands at 14 k-points) to 75 s (bands at 320 k-points) on 16 vCPUs, summing to 3.6 min.", "BoltzTraP2, band interpolation and Boltzmann transport (14 atoms, 3 bands, 185 irreducible k-points): 3 s on 4 vCPUs (Intel Xeon).", "Together these used 58 vCPU-minutes."]}}